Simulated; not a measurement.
{"formula": "TaNiPd", "space_group": "Cmcm", "property": "orbital make-up of the electronic states", "method": {"name": "r²SCAN, with Löwdin's projections of the states", "program": "our DFT code", "known_error": "In our tests on 61 crystals, our DFT code and VASP agreed within 0.05 eV on a centre and 1 point on a share nine times in ten, but another choice of orbitals often changes a share by 10 to 60% of itself, and typically moves a centre by 0.1 eV, or by 0.3 for an early metal's d and 0.7 for a metal's p."}, "notes": ["Our DFT code projects the states on free atoms' orbitals, made orthogonal by Löwdin's method, and our own script averages over energy, so counts and shares are approximate.", "A shell's centre is the mean energy of the middle 80% of its filled states, over all its element's atoms, and its marks are the means around their 10% and 90% points. Its count includes its share of the bonds, so a formally empty shell has one too.", "Energies are from the Fermi level, and states are counted down to −12 eV, or −17 for Ta 5d. A shell may have gaps between its marks, so its centre is a mean and needn't be a level. Weight in a distant band can pull a mark far out, and the centre too.", "Densities of states are of both spins, and are converged to about 5%, except beside narrow peaks and in dips. Those at the Fermi level are averaged over about 0.1 eV, so beside a steep edge they take in its tail.", "The rest of the states lies in shells that aren't named, such as most elements' outer s, or in no orbital, as between the atoms. Most metals' empty p shells aren't projected on, so their neighbours' counts and shares take in part of that weight.", "These states are calculated without spin–orbit coupling, which would split Ta 5d."], "values": {"filled_shells": {"Ta 5d": {"electrons_per_atom": 4.0, "centre_eV": -2.91, "lower_mark_eV": -5.4, "upper_mark_eV": -0.5}, "Ni 3d": {"electrons_per_atom": 8.8, "centre_eV": -2.3, "lower_mark_eV": -3.9, "upper_mark_eV": -1.0}, "Pd 4d": {"electrons_per_atom": 9.2, "centre_eV": -3.68, "lower_mark_eV": -5.5, "upper_mark_eV": -1.6}}, "states_at_the_fermi_level_per_eV_per_atom": 0.61, "mean_states_per_eV_per_atom_in_ranges_from_the_fermi_level": {"−1.5 to 0 eV": 0.94, "−0.3 to 0 eV": 0.62, "0 to 0.3 eV": 0.6, "0 to 1.5 eV": 0.57}, "shares_at_the_fermi_level_percent": {"Ta 5d": 47, "Ni 3d": 27, "Pd 4d": 11, "the rest": 14}, "states_at_the_fermi_level_per_eV_per_atom_of_its_element": {"Ta 5d": 0.86, "Ni 3d": 0.49, "Pd 4d": 0.21}}, "structure": {"cell": {"a": 2.834, "b": 13.736, "c": 4.356}, "sites": [["Ta", "4c", 0, 0.1018, 0.25], ["Ni", "4c", 0, 0.4477, 0.25], ["Pd", "4c", 0, 0.7813, 0.25]], "relaxed_in": "r²SCAN", "starting_structure": "a calculated one from the Alexandria database"}, "ground_state": {"method": "r²SCAN", "program": "our DFT code", "energy_above_hull_meV_per_atom": 34, "magnetic_order": "none"}, "notes_on_the_results": {"notes": ["Within 1.5 eV of the Fermi level the density of states, per eV and atom and averaged over about 0.1 eV, is highest (2.47) at the lower end of that range. Within 1.5 eV of the Fermi level it is lowest (0.39) at the upper end of that range."]}, "run_times": {"this_property": ["Our DFT code, r²SCAN single point with density of states (6 atoms, 1,352 k-points, 8,640-point k-mesh for the density of states): 28 s on 16 vCPUs (AMD EPYC)."]}}